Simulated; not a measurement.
{"material": "amorphous SiO₂/largely crystalline HfO₂ with an oxide layer of 75% Pb and 25% Ta", "family": "dipole layers between amorphous silica and largely crystalline hafnia", "design": {"dopant": "Pb", "codopant": "Ta", "share": 25}, "added_cations_1e14_per_cm2": {"Pb": 5.44, "Ta": 1.81}, "method": "Learned potentials made this structure. NEP89 quenched the two films, and PET-MAD relaxed them, and then, with every mass set to 25 u, melted the middle of the stack at 5000 K, held it at 3200 K for 4.5 ps, cooled it to 1400 K in 9 ps and then to 100 K, and relaxed it. r²SCAN at 500 eV (PAW, Γ point, dipole correction) then relaxed it for up to 12 steps, towards 0.12 eV/Å. Atoms tagged 0 stayed where the potentials put them, and those tagged 2 moved as one body. The undoped stacks' and crystalline oxides' values were calculated beforehand in the DFT code, with the same PAW files. A threshold shift is the vacuum step of a blank, which is the same stack with a layer of HfO₂, less this stack's.", "check_against_measurements": "This method missed its check: for six elements, differences between mean shifts were 0.32 V off, where 0.25 was allowed and predicting no change gives 0.44. That supports a large change's direction, and not its size. The other quantities are unchecked. No measured shift was compared for Pb.", "limits": "There is no silicon channel, gate metal or fixed charge, and the layer was put at the interface by hand. The potentials have no explicit long-range electrostatics. PET-MAD's energies favour large dipoles more than r²SCAN's do, so it probably exaggerates differences between layers. The slab's free faces can set its gap. The melt's height is fixed by an assumed volume for each oxide, which the added thickness mostly repeats.", "note": "This is one small glass. Its step scatters from glass to glass by 0.6 to 1.2 V, depending on the layer, so only the mean of many is a prediction. A state's shares are as the DFT code divides it among the atoms, and another division would give other shares.", "zero_of_the_shifts": "The blank only adds HfO₂ to HfO₂, which should shift nothing, yet its vacuum step lies 0.26 ± 0.05 V from that of the stack with no layer, for an unknown cause. So the zero of these shifts is unsure by about that much, and those from the blank were mostly more negative than the measured ones.", "threshold_shift_of_all_cells_V": {"mean": -0.718, "standard_error": 0.073, "cells": 128, "mean_from_the_stack_with_no_layer": -0.453}, "r2SCAN": {"vacuum_step_hafnia_less_silica_eV": -1.307, "slab_gap_eV": 3.693, "highest_filled_state_shares": {"O": 0.76, "Si": 0.02, "Hf": 0.02, "Pb": 0.19, "Ta": 0.01}, "lowest_empty_state_shares": {"O": 0.39, "Si": 0.0, "Hf": 0.07, "Pb": 0.39, "Ta": 0.13}, "threshold_shift_V": 0.309, "largest_force_left_eV_per_angstrom": 0.329, "dopants": {"Pb": {"effective_coordination_number": 3.89, "oxygen_bond_angstrom": 2.378, "share_of_its_oxygens_on_Si": 0.37, "share_of_its_oxygens_on_Hf": 0.58}, "Ta": {"effective_coordination_number": 5.32, "oxygen_bond_angstrom": 1.952, "share_of_its_oxygens_on_Si": 0.1, "share_of_its_oxygens_on_Hf": 0.7}}, "Si_O_Si_bridges": 45, "oxygens_on_one_Si": 6, "O_O_bonds": 0}, "structure_from_the_learned_potentials": {"cell_angstrom": [10.5, 10.5, 30.0], "elements": "O O Si Si Si Si O Si O O O Si O O O O O O O O Si Si Si Si O O O O O O O Si O O O O O O Si O Si O O O Si Si Si Si O O Si Si Si O O O Si O O O O O O Si Si Si O O O O O O Hf O O O Hf O Hf O O Hf Hf O Hf O O O O Hf O Hf Hf O O O O O O O O O O O O O O O O Hf O O Hf Hf O Hf O O O O Hf Hf Hf O Hf Hf Hf Hf O O O O O O Hf O O O O Hf Hf O O Hf O O Pb O Pb Pb O Pb O O Pb Pb Ta O O O O Ta O", "tags": "0100001111100111010100100100001000100110110110111110111110110001001100001121112222212221222111221122212121111112122221121212122112112221121121211111111111111111111", "positions_angstrom": [[1.488, 1.186, 7.078], [3.245, 1.19, 10.188], [5.208, 3.607, 6.423], [2.001, 6.512, 8.644], [0.108, 1.765, 7.773], [2.524, 10.424, 6.853], [8.927, 2.785, 11.179], [4.253, 0.861, 13.625], [5.382, 3.992, 12.568], [5.452, 0.651, 12.532], [6.745, 3.874, 14.884], [10.142, 4.735, 8.073], [2.964, 9.984, 8.371], [8.839, 7.943, 10.405], [4.694, 9.616, 10.39], [2.706, 8.174, 12.464], [0.076, 7.246, 5.279], [8.727, 7.618, 13.12], [6.92, 10.474, 6.291], [5.285, 8.687, 12.86], [5.449, 0.636, 6.625], [6.545, 5.991, 6.564], [4.267, 4.912, 11.776], [3.738, 6.014, 6.288], [5.057, 3.62, 8.039], [6.809, 4.109, 10.142], [7.717, 6.801, 5.808], [5.443, 2.107, 5.946], [2.614, 6.814, 5.455], [1.752, 9.341, 5.921], [2.322, 7.268, 10.015], [5.653, 4.68, 9.102], [9.348, 0.839, 7.264], [1.266, 7.563, 7.647], [7.099, 9.665, 11.121], [9.539, 5.99, 7.252], [3.376, 6.123, 7.872], [0.771, 1.547, 11.69], [8.363, 4.225, 10.592], [9.103, 8.836, 6.394], [5.639, 9.763, 11.71], [0.227, 1.895, 9.34], [10.342, 3.314, 7.293], [4.045, 10.36, 14.862], [5.258, 3.78, 14.168], [9.23, 7.217, 6.208], [2.138, 0.711, 11.326], [4.084, 7.638, 13.13], [4.469, 4.988, 10.164], [9.11, 4.434, 9.214], [9.963, 1.608, 10.729], [4.172, 0.146, 9.25], [1.682, 8.129, 11.221], [4.245, 4.751, 14.962], [8.784, 5.491, 11.539], [0.397, 7.283, 11.711], [9.263, 7.074, 11.731], [7.96, 9.428, 8.488], [2.872, 0.801, 12.77], [9.278, 0.163, 10.504], [6.523, 4.466, 5.997], [3.907, 4.44, 5.86], [3.986, 0.092, 6.105], [8.304, 9.433, 10.088], [1.427, 7.761, 6.031], [8.323, 10.082, 7.062], [4.632, 6.374, 12.352], [2.784, 4.504, 12.224], [5.176, 6.732, 6.097], [1.083, 5.178, 8.684], [6.45, 5.825, 8.215], [5.37, 0.556, 8.244], [7.494, 1.497, 20.618], [4.157, 5.518, 19.132], [7.51, 4.151, 22.899], [0.537, 0.173, 18.969], [5.759, 9.449, 19.287], [9.267, 5.517, 20.887], [7.511, 7.932, 24.278], [0.516, 6.686, 22.696], [4.011, 4.157, 22.908], [5.761, 5.268, 23.182], [4.009, 7.935, 24.283], [2.199, 8.023, 20.704], [5.761, 0.024, 23.19], [0.511, 4.156, 22.908], [9.26, 1.386, 24.67], [0.652, 5.634, 19.236], [2.26, 1.391, 24.678], [4.011, 2.687, 24.302], [5.761, 1.388, 24.668], [0.369, 7.03, 20.665], [7.458, 6.856, 20.502], [2.237, 2.76, 20.835], [2.261, 9.083, 24.714], [2.261, 3.836, 24.721], [5.752, 2.704, 20.727], [8.987, 3.469, 17.229], [9.257, 3.832, 24.72], [0.514, 9.41, 22.898], [4.003, 1.438, 22.715], [0.491, 6.957, 15.362], [2.259, 6.641, 24.661], [3.895, 3.038, 19.012], [7.509, 1.434, 22.713], [0.392, 3.215, 19.228], [6.156, 3.024, 17.667], [5.773, 5.48, 21.073], [7.403, 5.329, 19.045], [5.701, 4.185, 19.415], [7.58, 0.221, 19.084], [3.999, 6.686, 22.697], [9.108, 9.34, 18.805], [0.513, 7.933, 24.283], [5.763, 9.079, 24.71], [2.261, 0.029, 23.196], [7.511, 9.406, 22.892], [4.075, 8.241, 19.031], [8.361, 3.062, 19.846], [4.009, 9.41, 22.898], [2.223, 9.35, 19.161], [0.511, 2.686, 24.302], [3.929, 1.624, 20.564], [9.262, 6.636, 24.65], [0.582, 1.5, 20.496], [9.261, 5.267, 23.182], [2.26, 5.273, 23.187], [4.046, 6.922, 20.618], [5.694, 0.224, 20.973], [5.764, 3.833, 24.72], [2.284, 5.412, 17.293], [2.212, 0.233, 21.004], [5.759, 6.639, 24.648], [0.512, 1.438, 22.715], [7.511, 2.684, 24.298], [2.391, 5.475, 21.065], [5.783, 8.004, 20.867], [9.26, 9.077, 24.708], [0.419, 8.148, 18.873], [0.831, 6.77, 17.337], [9.262, 0.023, 23.191], [7.331, 8.164, 18.889], [7.509, 6.68, 22.694], [2.296, 4.291, 19.425], [5.656, 9.96, 17.289], [7.625, 1.208, 15.816], [8.767, 6.803, 15.178], [9.314, 0.581, 21.08], [1.841, 9.035, 14.975], [2.097, 4.735, 14.274], [4.614, 2.281, 14.356], [4.248, 1.151, 16.888], [2.234, 8.443, 17.167], [9.156, 8.116, 20.644], [4.19, 6.66, 16.817], [7.098, 9.561, 15.693], [7.462, 2.91, 16.384], [9.492, 5.898, 17.563], [3.81, 0.272, 19.029], [1.547, 9.722, 10.917], [9.014, 9.016, 16.89], [9.368, 4.531, 18.961], [3.555, 7.452, 14.647]]}, "structure_after_r2SCAN": {"cell_angstrom": [10.5, 10.5, 30.0], "elements": "O O Si Si Si Si O Si O O O Si O O O O O O O O Si Si Si Si O O O O O O O Si O O O O O O Si O Si O O O Si Si Si Si O O Si Si Si O O O Si O O O O O O Si Si Si O O O O O O Hf O O O Hf O Hf O O Hf Hf O Hf O O O O Hf O Hf Hf O O O O O O O O O O O O O O O O Hf O O Hf Hf O Hf O O O O Hf Hf Hf O Hf Hf Hf Hf O O O O O O Hf O O O O Hf Hf O O Hf O O Pb O Pb Pb O Pb O O Pb Pb Ta O O O O Ta O", "tags": "0100001111100111010100100100001000100110110110111110111110110001001100001121112222212221222111221122212121111112122221121212122112112221121121211111111111111111111", "positions_angstrom": [[1.488, 1.186, 7.078], [3.263, 1.12, 10.266], [5.208, 3.607, 6.423], [2.001, 6.512, 8.644], [0.108, 1.765, 7.773], [2.524, 10.424, 6.853], [8.95, 2.763, 11.169], [4.249, 0.565, 13.636], [4.985, 3.435, 12.454], [5.373, 0.379, 12.488], [6.606, 3.64, 14.727], [10.142, 4.735, 8.073], [2.964, 9.984, 8.371], [8.911, 7.919, 10.436], [4.718, 9.512, 10.283], [2.894, 7.769, 12.496], [0.076, 7.246, 5.279], [8.774, 7.557, 13.18], [6.92, 10.474, 6.291], [5.453, 8.352, 12.632], [5.449, 0.636, 6.625], [6.545, 5.991, 6.564], [4.167, 4.697, 11.738], [3.738, 6.014, 6.288], [5.057, 3.62, 8.039], [6.812, 4.124, 10.168], [7.717, 6.801, 5.808], [5.443, 2.107, 5.946], [2.614, 6.814, 5.455], [1.752, 9.341, 5.921], [2.341, 7.249, 10.008], [5.653, 4.68, 9.102], [9.348, 0.839, 7.264], [1.266, 7.563, 7.647], [7.143, 9.656, 11.068], [9.539, 5.99, 7.252], [3.376, 6.123, 7.872], [0.781, 1.484, 11.686], [8.378, 4.215, 10.593], [9.103, 8.836, 6.394], [5.663, 9.567, 11.6], [0.248, 1.895, 9.337], [10.342, 3.314, 7.293], [4.004, 9.904, 14.698], [5.099, 3.39, 14.079], [9.23, 7.217, 6.208], [2.17, 0.651, 11.422], [4.327, 7.292, 13.12], [4.44, 4.926, 10.147], [9.102, 4.43, 9.205], [9.985, 1.58, 10.713], [4.172, 0.146, 9.25], [1.794, 7.979, 11.329], [3.952, 4.279, 14.788], [8.826, 5.46, 11.556], [0.45, 7.22, 11.783], [9.311, 7.045, 11.778], [7.96, 9.428, 8.488], [2.847, 0.905, 12.877], [9.34, 0.123, 10.475], [6.523, 4.466, 5.997], [3.907, 4.44, 5.86], [3.986, 0.092, 6.105], [8.358, 9.395, 10.072], [1.427, 7.761, 6.031], [8.323, 10.082, 7.062], [4.9, 5.947, 12.488], [2.595, 4.627, 12.058], [5.176, 6.732, 6.097], [1.083, 5.178, 8.684], [6.45, 5.825, 8.215], [5.37, 0.556, 8.244], [7.478, 0.692, 20.456], [4.167, 4.674, 19.028], [7.506, 3.332, 22.749], [0.527, -0.668, 18.834], [5.764, 8.662, 19.108], [9.24, 4.695, 20.719], [7.506, 7.113, 24.128], [0.511, 5.866, 22.546], [4.006, 3.338, 22.758], [5.757, 4.449, 23.032], [4.004, 7.116, 24.134], [2.194, 7.185, 20.541], [5.756, -0.796, 23.041], [0.506, 3.337, 22.758], [9.256, 0.567, 24.521], [0.623, 4.792, 19.07], [2.255, 0.572, 24.528], [4.006, 1.868, 24.152], [5.756, 0.569, 24.518], [0.361, 6.191, 20.502], [7.449, 6.07, 20.349], [2.211, 1.941, 20.657], [2.256, 8.264, 24.565], [2.256, 3.016, 24.571], [5.719, 1.884, 20.613], [8.851, 2.784, 17.004], [9.252, 3.012, 24.57], [0.509, 8.591, 22.748], [3.998, 0.619, 22.565], [0.647, 6.079, 15.164], [2.255, 5.822, 24.512], [3.904, 2.209, 18.882], [7.505, 0.614, 22.563], [0.271, 2.39, 19.121], [6.049, 2.376, 17.391], [5.797, 4.67, 20.93], [7.376, 4.613, 18.854], [5.746, 3.357, 19.294], [7.638, -0.6, 18.945], [3.994, 5.867, 22.548], [9.095, 8.473, 18.59], [0.508, 7.114, 24.133], [5.758, 8.26, 24.56], [2.256, -0.79, 23.046], [7.506, 8.587, 22.742], [4.097, 7.437, 18.89], [8.12, 2.328, 19.569], [4.004, 8.591, 22.748], [2.224, 8.514, 19.018], [0.506, 1.867, 24.153], [3.912, 0.808, 20.435], [9.257, 5.817, 24.5], [0.578, 0.665, 20.349], [9.256, 4.448, 23.032], [2.256, 4.454, 23.037], [4.061, 6.107, 20.464], [5.711, -0.588, 20.8], [5.759, 3.014, 24.571], [2.29, 4.534, 17.214], [2.2, -0.595, 20.874], [5.754, 5.82, 24.499], [0.508, 0.619, 22.566], [7.506, 1.865, 24.149], [2.354, 4.658, 20.907], [5.792, 7.206, 20.716], [9.255, 8.257, 24.558], [0.405, 7.309, 18.707], [0.888, 5.929, 17.174], [9.258, -0.796, 23.041], [7.317, 7.362, 18.696], [7.504, 5.861, 22.544], [2.274, 3.484, 19.269], [5.668, 9.391, 17.17], [7.486, 0.725, 15.42], [8.831, 6.324, 15.097], [9.3, -0.151, 20.946], [2.038, 8.424, 14.934], [1.761, 4.108, 14.005], [4.777, 1.833, 14.518], [4.194, 0.582, 16.878], [2.256, 7.594, 17.055], [9.148, 7.308, 20.475], [4.238, 5.783, 16.652], [6.98, 9.039, 15.442], [7.325, 2.396, 16.065], [9.489, 5.167, 17.399], [3.775, -0.538, 18.91], [1.698, 9.6, 11.172], [9.0, 8.215, 16.642], [9.295, 3.753, 18.758], [3.961, 7.188, 14.682]]}, "run_times": ["melt and quench of 2 cells with the learned potential PET-MAD, 64 runs (163 atoms): 2,686 to 6,185 s each on 4 vCPUs (AMD EPYC).", "r²SCAN relaxation, 128 runs (163 atoms): 104 to 767 s each on 16 vCPUs (AMD EPYC, Intel Xeon).", "HSE06 single point, 4 runs (163 atoms): 394 to 766 s each on 16 vCPUs (AMD EPYC, Intel Xeon)."]}